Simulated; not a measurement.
{"formula": "K2Ag4S3", "space_group": "C2/m", "property": "point defect", "of": {"defect": "interstitial Ag"}, "method": {"name": "r²SCAN supercell at one k-point, searched from several starting structures in PBEsol, corrected for its size, and set against HSE06's band edges", "program": "VASP 6.6.1, with our DFT code for the band edges and the permittivity, and pydefect 0.10.1 for the correction"}, "notes": ["Where Ag has a partly filled d or f shell, its levels are less sure, since r²SCAN misplaces such a shell.", "Only its likeliest places were calculated, so a lower one may have been missed. Only the nearest neighbours are listed, so longer bonds may be left out.", "The remaining notes are on the crystal's structure and ground state.", "r²SCAN puts Cu's and Ag's filled d levels too high, so such a compound's gap is typically 0.6 to 1.1 eV too narrow, and can close."], "caution": "Some of these results are doubtful; see the notes after them.", "structure": {"cell": {"a": 17.573, "b": 4.265, "c": 11.586, "beta": 108.25}, "sites": [["K", "4i", 0.1679, 0, 0.3404], ["K", "4i", 0.3134, 0, 0.1587], ["Ag", "4i", 0.092, 0, 0.0111], ["Ag", "4i", 0.0888, 0, 0.5848], ["Ag", "4i", 0.4777, 0, 0.8677], ["Ag", "4i", 0.4868, 0, 0.6223], ["S", "4i", 0.0332, 0, 0.7753], ["S", "4i", 0.3378, 0, 0.886], ["S", "4i", 0.354, 0, 0.4595]], "relaxed_in": "r²SCAN", "starting_structure": "a measured one from the Crystallography Open Database"}, "values": {"host_band_gap_eV": 0.88, "stable_charges": [1, 0], "transition_levels": [{"charges": "+1/0", "above_valence_band_eV": 0.86, "below_conduction_band_eV": 0.02, "kind": "shallow donor"}], "formation_energy_with_fermi_level_at_valence_band_top_eV": {"+1": 0.32, "0": 1.18}, "formation_energy_with_fermi_level_in_mid_gap_eV": 0.76, "growth_for_these_energies": {"favours_the_defect": "most", "chemical_potentials_from_elements_at_0_K_eV": {"Ag": 0.0}, "in_equilibrium_with": ["elemental Ag"]}, "opposite_growth": {"chemical_potentials_from_elements_at_0_K_eV": {"Ag": -0.18}, "in_equilibrium_with": ["solid K₂S₃ from the Materials Project"], "adds_to_formation_energy_eV": 0.18}}, "ground_state": {"method": "r²SCAN", "program": "our DFT code", "energy_above_hull_meV_per_atom": 0, "magnetic_order": "none"}, "notes_on_the_results": {"notes": ["Charges from +3 to −1 were calculated, in a supercell of 54 atoms whose images lie 10.9 Å apart. There, at one mean-value k-point, away from Γ, VASP relaxed ten defect structures with PBEsol, and then, with r²SCAN, the best at each charge that the defect held. A relaxation stops, often at its first step in the second functional, once it is predicted to gain under 4 meV more in the first or 8 meV in the second, and that gain is counted. One that runs out of steps may have up to 50 meV left. The size correction (after Kumagai and Oba) uses a static permittivity of 8 to 22 by axis, from our DFT code's perturbation theory with r²SCAN. That functional gives this crystal a direct gap of only 0.38 eV, so the permittivity is a rough one, from a coarse k-mesh that avoids the points of high symmetry.", "Aligned by the mean electrostatic potential, HSE06's valence-band top lies 0.42 eV below r²SCAN's, and its conduction-band bottom 0.09 eV above r²SCAN's, whose gap is 0.37 eV with the supercell's settings. Unless it is said below, a deep level stays put while those edges move, so its depth changes by that edge's shift.", "The level (+1/0) is shallow: no deeper state of its electron was found by a search that began in PBEsol, and a hydrogen-like model with a calculated band mass of 0.32 free-electron masses binds it by roughly 0.022 eV.", "At a charge of +1, it has 3 S at 2.53 to 2.73 Å, 1 Ag at 2.78 Å and 2 K at 3.05 Å.", "With the Fermi level at the valence-band top, the formation energy is 2.28 eV at a charge of −1. By these runs that charge is never stable, and in a larger cell the defect may not keep it."], "on_the_method": {"known_error": "This sort of defect wasn't checked systematically, but donors' levels deeper than 0.1 eV were 0.4 eV from measured ones on average, and anion vacancies' 0.6 eV; formation energies were 0.5 eV off for Schottky and Frenkel pairs, nearly all in halides, and a like calculation of neutral oxygen vacancies was 0.8 eV off."}}, "run_times": {"this_property": ["Our DFT code, r²SCAN single point (18 atoms, 36 k-points): 22 s on 4 vCPUs (Intel Xeon).", "Our DFT code, HSE06 single point, 2 runs (18 atoms, 60 k-points): 3.1 to 3.4 min each on 32 vCPUs (Intel Xeon).", "Our DFT code, r²SCAN single point with band energies (18 atoms, 60 k-points, bands at 4 k-points): 51 s on 4 vCPUs (Intel Xeon).", "Our DFT code, r²SCAN DFPT permittivity and Born charges with their ground state (18 atoms, 25 k-points): 9.2 min on 16 vCPUs (Intel Xeon).", "Our DFT code, r²SCAN DFPT Γ-point phonons with their ground state (18 atoms, 25 k-points): 14 min on 16 vCPUs (AMD EPYC).", "pydefect, finite-size charge corrections, 10 runs: 2 to 4 s each on 4 vCPUs (Intel Xeon), summing to 24 s.", "Its runs, timed or not, include those on the perfect crystal, and any on an element, but not those behind its hull of competing phases."]}}